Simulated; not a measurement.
{"title": "First ligand exchange, on amorphous InGaZnO₄ with 6.9 OH per nm²: SnI₄ binds at O–H and loses I as HI", "sort": "first ligand exchange", "process": "Steps of this sort occur in a precursor's half-cycle of atomic layer deposition. These molecules and this surface are one of many combinations that were calculated for comparison, and need not be a working process.", "equation": "O–H* + SnI₄ → O–SnI₃* + HI", "notation": "A star marks what is bound to the surface.", "surface": "amorphous InGaZnO₄ with 6.9 OH per nm²", "molecules": ["SnI₄, tin tetraiodide", "HI, hydrogen iodide"], "series": [{"series": "on several surfaces: SnI₄ binds at X–H and loses I as HI", "what_changes": "the surface", "here": "amorphous InGaZnO₄ with 6.9 OH per nm²"}, {"series": "on amorphous InGaZnO₄ with 6.9 OH per nm²: SnL₄ binds at O–H and loses L as HL", "what_changes": "the ligand L", "here": "I"}], "method": {"slab": "The slab was cut from a glass that the learned potential PET-MAD-S 1.6 quenched from the melt, and that r²SCAN+rVV10 relaxed to zero stress. Its lower part is held, and carries three split water molecules. That potential placed the water, and annealed the slab, and r²SCAN+rVV10 then chose among several forms. This is one patch of 1.2 nm² of one glass, whose sites differ from each other and from other patches'. For this record DFT relaxed all but the 49 held atoms of the slab's 105 (Ga₁₂In₁₂Zn₁₂H₁₄O₅₅), in a periodic cell of 10.83 by 10.76 Å at 88° (1.16 nm²) that is 27.5 Å high. Any DFT that went into making the slab beforehand, as for its lattice constants, was done in our DFT code, another plane-wave PAW code.", "dft": "Plane-wave PAW DFT in VASP 6.6.1, with a cutoff of 500 eV, the Γ point alone, Gaussian smearing of 0.01 eV and a dipole correction. Each gas is one molecule in a box, at the same cutoff. The PAW datasets are VASP's Ga_d, H_GW, I, In_d, O_GW_new, Sn_d and Zn_GW, whose projectors are applied in real space on slabs. Structures were converged on r²SCAN+rVV10's own forces, to 0.03 eV/Å unless a doubt says otherwise, by our optimiser, in which a learned potential only chooses the next point. Each energy is then a single point from a fresh start, with its total moment held at a whole number. Where a closed shell on a slab had orbitals that polarise easily, or a narrow gap, a start with opposed moments was tried too, and a triplet if that won, if the gap was narrow or, in r²SCAN+rVV10, if one atom had filled and empty levels close together. A molecule with a small gap was tried at other total moments. Other methods began from r²SCAN+rVV10's moments, and on a slab kept an open shell's total. The lowest state is given, and that search can miss a lower one. The values in HSE06-D3(BJ), rev-vdW-DF2 and RPBE are such single points on r²SCAN+rVV10's structures, and not those methods' own minima or saddles. RPBE has no dispersion term, so can put a state that dispersion binds, as it does a large adsorbed molecule, far too high. Short launches in RPBE start each run, seed its spins, and print the charges of r²SCAN+rVV10's orbitals, which they then hold still. Their energies and forces, of which VASP can warn, aren't used.", "search": "Paths were searched with the potential PET-MAD (PET-MAD-S 1.6, learned from r²SCAN without spin), with D3(BJ) added. From 32 choices of reacting atoms it relaxed 224 poses with the bonds half made, tried to climb from 33 of them to saddles, and drove the bonds from 20 other starts, and found 10 paths, repeats included. The choices were of these sorts: at an OH bonded to one Ga, with that group's own hydrogen; at an OH bonded to two Zn, with that group's own hydrogen; at an OH bonded to one Ga and one In, with that group's own hydrogen; at an OH bonded to one Ga, with the proton of a neighbour, an OH bonded to one Ga; at an OH bonded to two Zn, with the proton of a neighbour, an OH bonded to one In and one Zn; at an OH bonded to one Ga, with the proton of a neighbour, an OH bonded to two Zn; at an OH bonded to one Ga and one In, with the proton of a neighbour, an OH bonded to one Ga and one In; at an OH bonded to one Ga and one In, with that group's own hydrogen, from a start that also touches an OH bonded to two Zn; and 3 more. A second learned potential made 171 further searches for saddles and relaxed 200 poses of the adsorbed gas. The path that is given began as the second potential's proposal. 5 of the lowest paths were then tried in DFT. The record gives one that runs downhill from the gas if there is one, and otherwise the lowest, preferring those without side reactions. Each saddle has a negative curvature in DFT, and was followed down on both sides. A lower path, or another reaction altogether, may exist. Any barrier between the gas and the path's start wasn't searched for in DFT.", "zero_point_terms": "They are harmonic, from the vibrations of 13 atoms at and around the reacting bonds, with all the others held. Each is for r²SCAN+rVV10's own states, and needn't suit a method whose value is between others. DFT's are from central differences of 0.03 Å, which soften the turning of an X–H, so that a free H₂'s or HF's reads up to about 200i cm⁻¹. "}, "known_errors": ["This sort of step missed our check against measurements. Against 4 measured apparent activation energies, of silanes with silica's OH and of water with Al–CH₃, with zero-point terms added, r²SCAN+rVV10 was off by 0.27 eV on average (31% of their mean size), and too low in 2. On the same structures the error was 0.26 eV (30%) in HSE06-D3(BJ), 0.28 eV (33%) in rev-vdW-DF2, 0.48 eV (56%) in RPBE. Of 5 differences over 0.3 eV between those cases, r²SCAN+rVV10 had the right sign in 3, and was off by 0.45 eV (55%) on average. One reference was measured in supercritical CO₂, and one is our slope through two measured rates. No barrier of a metal precursor, or on a nitride, was checked. As a rough test of energies, one molecule's ligand exchanges in r²SCAN+rVV10 released this share of a whole cycle's measured heat, which includes the film's condensation: 72% for Al₂O₃. These checks, and any counts of repeated searches, are from calculations in our DFT code, another code. On our DFT code's structures for 81 cases, VASP's barriers and energies differed from that code's by a mean 0.016 eV in r²SCAN+rVV10 (1.4% of their mean size), by 0.009 eV or less in HSE06-D3(BJ) and RPBE (under 1%), and by 0.031 eV in rev-vdW-DF2 (3%). In the 38 quickest of 64 cases that were repeated whole, r²SCAN+rVV10's values differed by a median 0.013 eV (1%). But three of those searches ended with another path or site, and had values up to fourfold, or 1.5 eV, apart.", "In 97 random steps of this kind, searched with one potential, a second search with twice the tries found a path more than 0.1 eV lower, or one with no barrier, in 16, where barriers averaged 0.9 eV. Three slower ones hadn't ended, and neither search can find a mechanism that wasn't among its routes.", "In our DFT code, a finer k-mesh moved barriers and reaction energies by under 0.01 eV on average (under 1%), and by 0.17 eV at most.", "Energies are electronic ones, extrapolated to no smearing, with no zero-point, thermal or entropy terms and no spin–orbit coupling. They hold for this slab and coverage, and the slab's size wasn't varied for this case."], "doubts": ["Some of these results are doubtful; see the notes after them."], "reacting_bonds": {"site_and_mechanism": "at an OH bonded to two Zn, with the proton of a neighbour, an OH bonded to one In and one Zn", "bonds_to_form": ["H101–I107", "Sn106–O94"], "bonds_to_break": ["O100–H101"], "bonds_free_to_break_or_stay": ["Sn106–I107"]}, "outcome": "Three saddles were found on the path. The path's end lies 0.05 eV above saddle 3, so the whole step needs more than its barrier. The path's largest rise is from the adsorbed complex to the products apart.", "values": [{"quantity": "barrier, for a part of the step", "definition": "The energy of saddle 3 less that of the adsorbed complex. It's the path's largest rise from a minimum to a later saddle. The path itself starts 0.14 eV above the latter, and no barrier between those two was calculated.", "eV": {"r²SCAN+rVV10": 1.37, "HSE06-D3(BJ)": 1.37, "rev-vdW-DF2": 1.24, "RPBE": 1.15}, "agreement": "The slab's 3 methods with dispersion span 0.13 eV, or 9% of r²SCAN+rVV10's value.", "zero_point_term_to_add_eV": {"r²SCAN+rVV10": -0.14}}, {"quantity": "saddle's energy from the gas, for a part of the step", "definition": "The energy of saddle 3 less that of the reactants apart. It's negative where the saddle lies below the gas's level.", "eV": {"r²SCAN+rVV10": -0.38, "HSE06-D3(BJ)": -0.54, "rev-vdW-DF2": -0.16, "RPBE": 1.53}, "agreement": "The slab's 3 methods with dispersion agree on the sign, and span 0.38 eV, or 100% of r²SCAN+rVV10's value. RPBE, without dispersion, has the opposite sign to r²SCAN+rVV10.", "zero_point_term_to_add_eV": {"r²SCAN+rVV10": -0.11}}, {"quantity": "largest rise", "definition": "Each method's own largest rise from one state to a later one, between the reactants and the products, among the states that it calculated. In r²SCAN+rVV10 it's from the adsorbed complex to the products apart.", "eV": {"r²SCAN+rVV10": 1.72, "HSE06-D3(BJ)": 1.78, "rev-vdW-DF2": 1.51, "RPBE": 1.53}, "agreement": "The slab's 3 methods with dispersion span 0.27 eV, or 16% of r²SCAN+rVV10's value.", "zero_point_term_to_add_eV": {"r²SCAN+rVV10": -0.16}}, {"quantity": "adsorption energy", "definition": "The energy of the adsorbed complex less that of the reactants apart. It's negative where the gas binds. The value includes a change of the surface's own, in which O67–Zn73 and Zn75–O100 parted. Only places near the reacting sites were searched.", "eV": {"r²SCAN+rVV10": -1.75, "HSE06-D3(BJ)": -1.91, "rev-vdW-DF2": -1.4, "RPBE": 0.38}, "agreement": "The slab's 3 methods with dispersion agree on the sign, and span 0.51 eV, or 29% of r²SCAN+rVV10's value. RPBE, without dispersion, has the opposite sign to r²SCAN+rVV10.", "zero_point_term_to_add_eV": {"r²SCAN+rVV10": 0.03}}, {"quantity": "reaction energy", "definition": "The energy of the products apart less that of the reactants apart. It's negative where the step releases energy. The surface after was relaxed from this path's end, and may not be in its lowest form.", "eV": {"r²SCAN+rVV10": -0.02, "HSE06-D3(BJ)": -0.13, "rev-vdW-DF2": 0.11, "RPBE": 0.91}, "agreement": "The slab's 3 methods with dispersion disagree on the sign, and span 0.24 eV.", "zero_point_term_to_add_eV": {"r²SCAN+rVV10": -0.13}}, {"quantity": "reaction energy to the lowest product found", "definition": "The same equation's energy, to the lowest product found, which DFT relaxed from a like state that this or another case had reached on the same face. This case's series take this value. In it O82 is bonded to Ga84, In63 and Sn106; Sn106 is bonded to O69, O82, I107, I110 and I109. The surface has also rebuilt (O42–Ga81 formed, and O42–Zn48 and O69–Ga81 parted), which the value includes. It's the lower of the two in r²SCAN+rVV10, but in RPBE the product of the plain reaction energy lies lower.", "eV": {"r²SCAN+rVV10": -0.37, "HSE06-D3(BJ)": -0.44, "rev-vdW-DF2": -0.14, "RPBE": 0.95}, "agreement": "The slab's 3 methods with dispersion agree on the sign, and span 0.30 eV, or 81% of r²SCAN+rVV10's value. RPBE, without dispersion, has the opposite sign to r²SCAN+rVV10."}, {"quantity": "reaction energy before anything leaves", "definition": "The energy of the path's end less that of the reactants apart.", "eV": {"r²SCAN+rVV10": -0.33, "HSE06-D3(BJ)": -0.55, "rev-vdW-DF2": -0.22, "RPBE": 0.88}, "agreement": "The slab's 3 methods with dispersion agree on the sign, and span 0.33 eV, or 100% of r²SCAN+rVV10's value. RPBE, without dispersion, has the opposite sign to r²SCAN+rVV10.", "zero_point_term_to_add_eV": {"r²SCAN+rVV10": -0.11}}, {"quantity": "desorption energy of what leaves", "definition": "The energy of the products apart less that of the path's end. It includes the surface's relaxation afterwards, and no barrier to it was searched for.", "eV": {"r²SCAN+rVV10": 0.3, "HSE06-D3(BJ)": 0.42, "rev-vdW-DF2": 0.33, "RPBE": 0.03}, "agreement": "The slab's 3 methods with dispersion agree on the sign, and span 0.12 eV, or 40% of r²SCAN+rVV10's value.", "zero_point_term_to_add_eV": {"r²SCAN+rVV10": -0.02}}], "notes": ["Where two minima follow each other on the path, the saddle between them wasn't located. They can differ in conformation or in bonding.", "No rate is given, since the barrier or the vibrations that were calculated don't support one.", "HSE06-D3(BJ)'s exact exchange is on VASP's coarser grid (PRECFOCK = Fast). "], "states": {"about": "All of these are r²SCAN+rVV10's, unless a key names another method. An atom's number is its place in the cell, and a bonded neighbour is any atom within about 1.3 times the sum of the covalent radii, which at a saddle can be a mere contact. Energies count from the surface before the step, with any arriving gas far away. An imaginary wavenumber is from DFT's curvature along a direction that the optimiser's model gave, so its size is roughly a lower limit. Stiff vibrations are the harmonic ones above 1300 cm⁻¹, of the atoms around the reacting bonds alone. A slab's gap and edges are those of the whole thin slab at its k-points, surface states and underside included, so they aren't the material's own. Where a molecule has no bound empty level, its LUMO is a state of its box. The dipole is the whole cell's, and is positive where its positive end is on top. Bader's charges are from VASP's smooth valence density, in basins that critic2 found, and in tests lay up to 0.23 e from those of our DFT code (about 6% of Si's, and 10% of H's). ", "in_order": [{"state": "the surface before the step", "is": "a minimum", "lengths_Å": {"O100–H101": 0.97}, "stiff_vibrations_per_cm": [3691, 3812], "bonded_neighbours_Å": {"O94": "H95 0.96, Zn62 1.96, Zn73 2.00", "O100": "H101 0.97, In63 2.11, Zn75 2.16", "H101": "O100 0.97"}, "bader_charges_e": {"O94": -1.27, "O100": -1.28, "H101": 0.63}, "gap_eV": {"r²SCAN+rVV10": 1.87, "HSE06-D3(BJ)": 3.01}, "band_edges_from_the_vacuum_eV": {"r²SCAN+rVV10": {"highest_filled": -5.86, "lowest_empty": -3.99}, "HSE06-D3(BJ)": {"highest_filled": -6.69, "lowest_empty": -3.68}}, "dipole_e_Å": -0.34}, {"state": "the arriving gas", "is": "a molecule of SnI₄", "lengths_Å": {"Sn106–I107": 2.68}, "bonded_neighbours_Å": {"Sn106": "I109 2.68, I108 2.68, I110 2.68, I107 2.68", "I107": "Sn106 2.68"}, "bader_charges_e": {"Sn106": 1.27, "I107": -0.32}, "homo_lumo_gap_eV": {"r²SCAN+rVV10": 2.82, "HSE06-D3(BJ)": 3.49}}, {"state": "the adsorbed complex", "is": "a minimum off the path, the lowest that was found with the gas whole, which may lie at another site", "energy_eV": -1.75, "lengths_Å": {"Sn106–I107": 2.74, "Sn106–O94": 2.17, "Sn106–O100": 2.17}, "stiff_vibrations_per_cm": [2873, 3638], "bonded_neighbours_Å": {"O94": "H95 1.01, Zn62 2.00, Zn73 2.10, Sn106 2.17", "O100": "H101 0.97, Sn106 2.17, In63 2.18", "Sn106": "O94 2.17, O100 2.17, I107 2.74, I109 2.76, I108 2.81, I110 3.15", "I107": "Sn106 2.74"}, "bader_charges_e": {"O94": -1.32, "O100": -1.3, "Sn106": 1.7, "I107": -0.35, "sum over the atoms from the gas": 0.07}, "gap_eV": {"r²SCAN+rVV10": 1.99, "HSE06-D3(BJ)": 2.74}, "dipole_e_Å": -0.91, "other_bonds_since_the_reactants": "Ga58–O67, Zn73–I110 and O100–Sn106 formed, and O67–Zn73 and Zn75–O100 parted"}, {"state": "the path's start", "is": "a minimum", "energy_eV": -1.61, "lengths_Å": {"H101–I107": 2.74, "Sn106–O94": 2.19, "O100–H101": 0.97, "Sn106–I107": 3.2}, "other_bonds_since_the_reactants": "Ga58–O67, Zn73–I107 and O100–Sn106 formed, and O67–Zn73 and Zn75–O100 parted"}, {"state": "saddle 1", "is": "a saddle", "energy_eV": -1.09, "lengths_Å": {"H101–I107": 2.29, "Sn106–O94": 2.29, "O100–H101": 1.0, "Sn106–I107": 3.62}, "angles_deg": {"O100–H101–I107": 154, "Sn106–I107–H101": 42, "I107–Sn106–O94": 91}, "stiff_vibrations_per_cm": [2998, 3446], "bonded_neighbours_Å": {"O94": "H95 0.98, Zn62 2.01, Zn73 2.12, Sn106 2.29", "O100": "H101 1.00, Sn106 2.09, In63 2.18", "H101": "O100 1.00", "Sn106": "O100 2.09, O94 2.29, I110 2.69, I108 2.76, I109 2.77", "I107": "none"}, "bader_charges_e": {"O94": -1.3, "O100": -1.3, "H101": 0.6, "Sn106": 1.67, "I107": -0.63}, "gap_eV": {"r²SCAN+rVV10": 1.34, "HSE06-D3(BJ)": 2.0}, "dipole_e_Å": -1.14, "other_bonds_since_the_reactants": "O100–Sn106 formed, and Zn75–O100 parted"}, {"state": "intermediate 1", "is": "a minimum", "energy_eV": -1.51, "lengths_Å": {"H101–I107": 2.45, "Sn106–O94": 2.21, "O100–H101": 0.99, "Sn106–I107": 4.91}, "other_bonds_since_the_reactants": "O100–Sn106 formed, and Zn75–O100 parted"}, {"state": "saddle 2", "is": "a saddle", "energy_eV": -1.43, "lengths_Å": {"H101–I107": 2.7, "Sn106–O94": 2.16, "O100–H101": 0.98, "Sn106–I107": 5.23}, "angles_deg": {"O100–H101–I107": 146, "Sn106–I107–H101": 8, "I107–Sn106–O94": 93}, "stiff_vibrations_per_cm": [3039, 3467], "bonded_neighbours_Å": {"O94": "H95 1.00, Zn62 2.01, Zn73 2.23, Sn106 2.16", "O100": "H101 0.98, Sn106 2.08, In63 2.25", "H101": "O100 0.98", "Sn106": "O100 2.08, O94 2.16, I110 2.69, I109 2.72, I108 2.80", "I107": "Ga83 3.07"}, "bader_charges_e": {"O94": -1.31, "O100": -1.29, "H101": 0.63, "Sn106": 1.7, "I107": -0.64}, "gap_eV": {"r²SCAN+rVV10": 1.92, "HSE06-D3(BJ)": 2.65}, "dipole_e_Å": -0.64, "other_bonds_since_the_reactants": "Ga58–O67, Ga83–I107 and O100–Sn106 formed, and Zn75–O100 parted"}, {"state": "intermediate 2", "is": "a minimum", "energy_eV": -1.43, "lengths_Å": {"H101–I107": 2.77, "Sn106–O94": 2.16, "O100–H101": 0.98, "Sn106–I107": 5.3}, "other_bonds_since_the_reactants": "Ga58–O67, Ga83–I107 and O100–Sn106 formed, and Zn75–O100 parted"}, {"state": "saddle 3", "is": "a saddle", "energy_eV": -0.38, "lengths_Å": {"H101–I107": 1.63, "Sn106–O94": 2.22, "O100–H101": 2.43, "Sn106–I107": 4.33}, "angles_deg": {"O100–H101–I107": 133, "Sn106–I107–H101": 34, "I107–Sn106–O94": 109}, "imaginary_wavenumber_per_cm": 271, "stiff_vibrations_per_cm": [2172, 3348], "bonded_neighbours_Å": {"O94": "H95 0.99, Zn62 2.01, Zn73 2.12, Sn106 2.22", "O100": "Sn106 1.98, In63 2.14", "H101": "I107 1.63", "Sn106": "O100 1.98, O94 2.22, I110 2.69, I109 2.76, I108 2.83", "I107": "H101 1.63"}, "bader_charges_e": {"O94": -1.33, "O100": -1.23, "H101": 0.01, "Sn106": 1.72, "I107": 0.01}, "gap_eV": {"r²SCAN+rVV10": 2.03, "HSE06-D3(BJ)": 2.9}, "dipole_e_Å": -0.82, "other_bonds_since_the_reactants": "O100–Sn106 formed"}, {"state": "intermediate 3", "is": "a minimum", "energy_eV": -0.44, "lengths_Å": {"H101–I107": 1.67, "Sn106–O94": 2.2, "O100–H101": 3.18, "Sn106–I107": 4.36}, "other_bonds_since_the_reactants": "O100–Sn106 formed"}, {"state": "the path's end", "is": "a minimum", "energy_eV": -0.33, "lengths_Å": {"H101–I107": 1.65, "Sn106–O94": 2.28, "O100–H101": 4.4, "Sn106–I107": 5.71}, "stiff_vibrations_per_cm": [1968, 3709], "bonded_neighbours_Å": {"O94": "H95 0.97, Zn62 2.04, Zn73 2.11, Sn106 2.28", "O100": "Sn106 1.95, In63 2.12, Zn75 2.16", "H101": "I107 1.65", "Sn106": "O100 1.95, O94 2.28, I110 2.69, I109 2.74, I108 2.84", "I107": "H101 1.65"}, "bader_charges_e": {"O94": -1.29, "O100": -1.23, "H101": 0.02, "Sn106": 1.71, "I107": -0.06}, "gap_eV": {"r²SCAN+rVV10": 1.89, "HSE06-D3(BJ)": 2.95}, "dipole_e_Å": -0.82, "other_bonds_since_the_reactants": "O100–Sn106 formed"}, {"state": "the surface after the step", "is": "a minimum", "lengths_Å": {"Sn106–O94": 2.29}, "stiff_vibrations_per_cm": [3719], "bonded_neighbours_Å": {"O94": "H95 0.97, Zn62 2.03, Zn73 2.09, Sn106 2.29", "O100": "Sn106 1.96, In63 2.12, Zn75 2.16", "Sn106": "O100 1.96, O94 2.29, I110 2.69, I109 2.75, I108 2.80"}, "bader_charges_e": {"O94": -1.3, "O100": -1.23, "Sn106": 1.7}, "gap_eV": {"r²SCAN+rVV10": 1.88, "HSE06-D3(BJ)": 2.85}, "band_edges_from_the_vacuum_eV": {"r²SCAN+rVV10": {"highest_filled": -6.63, "lowest_empty": -4.75}, "HSE06-D3(BJ)": {"highest_filled": -7.3, "lowest_empty": -4.45}}, "dipole_e_Å": -0.84, "other_bonds_since_the_reactants": "O100–Sn106 formed"}, {"state": "the leaving gas", "is": "a molecule of HI", "lengths_Å": {"H101–I107": 1.61}, "stiff_vibrations_per_cm": [2340], "bonded_neighbours_Å": {"H101": "I107 1.61", "I107": "H101 1.61"}, "bader_charges_e": {"H101": -0.04, "I107": 0.04}, "homo_lumo_gap_eV": {"r²SCAN+rVV10": 5.61, "HSE06-D3(BJ)": 6.2}}]}, "structures": {"about": "Positions in Å of the reacting groups and the atoms that hold them, with the vacuum along +z. The slab is periodic in its plane, so two bonded atoms may be printed a cell apart. The minima and saddles are r²SCAN+rVV10's.", "the path's start": "Zn62 9.61 11.12 15.64; In63 12.48 13.49 16.13; Zn73 10.74 8.60 16.71; Zn75 12.65 10.23 14.90; Ga83 7.13 9.26 15.42; O94 9.62 10.23 17.44; H95 8.70 9.91 17.64; O100 11.90 11.93 17.53; H101 12.68 11.45 17.86; Sn106 10.45 11.43 19.06; I107 12.39 8.89 18.79; I108 12.16 12.60 20.88; I109 8.78 13.57 18.47; I110 8.82 10.00 20.74", "saddle 1": "Zn62 9.55 11.12 15.74; In63 12.60 13.42 16.12; Zn73 10.29 8.40 16.19; Zn75 12.69 10.19 14.93; Ga83 7.12 9.20 15.55; O94 9.75 10.05 17.42; H95 8.86 9.81 17.77; O100 11.97 11.74 17.35; H101 12.76 11.20 17.66; Sn106 10.69 11.44 18.98; I107 13.78 9.54 18.87; I108 12.15 13.26 20.44; I109 8.55 13.11 18.42; I110 9.87 9.63 20.80", "saddle 2": "Zn62 9.55 11.08 15.64; In63 12.67 13.44 16.10; Zn73 10.32 8.33 16.02; Zn75 12.71 10.21 14.96; Ga83 7.05 9.21 15.61; O94 9.91 10.08 17.34; H95 9.02 9.71 17.62; O100 12.21 11.63 17.36; H101 13.08 11.32 17.69; Sn106 10.76 11.38 18.84; I107 15.63 10.69 17.06; I108 12.23 13.23 20.34; I109 8.50 12.89 18.61; I110 11.02 9.23 20.43", "saddle 3": "Zn62 9.61 11.08 15.64; In63 12.60 13.32 16.17; Zn73 10.34 8.33 16.08; Zn75 12.71 10.29 15.14; Ga83 7.18 9.18 15.51; O94 9.76 9.96 17.30; H95 8.86 9.74 17.64; O100 12.14 11.45 17.09; H101 14.01 11.16 18.60; Sn106 10.91 11.32 18.64; I107 14.99 9.90 18.95; I108 12.49 13.17 20.09; I109 8.64 12.87 18.62; I110 10.96 9.27 20.40", "the path's end": "Zn62 9.53 11.07 15.70; In63 12.72 13.34 16.12; Zn73 10.27 8.40 16.27; Zn75 12.72 10.29 15.18; Ga83 6.90 9.21 15.65; O94 9.92 10.11 17.46; H95 9.14 9.96 18.01; O100 12.34 11.43 16.98; H101 15.48 11.33 20.05; Sn106 11.42 11.29 18.70; I107 16.83 10.42 20.31; I108 13.42 12.88 19.95; I109 9.38 13.07 19.05; I110 11.62 9.07 20.20"}, "notes_on_the_results": {"doubts": ["At saddle 3 none of the step's own bonds is clearly forming or breaking: each is either well beyond a bond's length or little changed by the unstable mode, in which H101 moves most. So it's either a very loose saddle or that of another motion on the way, such as a group's turning. Values that rest on it are this path's, and a better path may lie lower."]}, "run_times": ["search for the step's paths with the learned potential PET-MAD and D3(BJ) (110 atoms): 5,994 s on 16 vCPUs (AMD EPYC).", "first guesses at the step's saddles with the learned potential PET-MAD and D3(BJ) (110 atoms): 433 s on 16 vCPUs (AMD EPYC).", "searches for saddles and their ends with a learned potential, and not DFT, 3 runs (110 atoms): 39 to 387 s each on one shared H100.", "turning groups about their bonds, with no energies: 3 s on 4 vCPUs (AMD EPYC).", "relaxations with a learned potential, and not DFT, 2 runs (108 to 110 atoms): 19 to 54 s each on one shared H100.", "checks of the proposed structures with the learned potential PET-MAD and D3(BJ), 2 runs (110 atoms): 48 to 416 s each on 8 vCPUs (AMD EPYC).", "r²SCAN+rVV10 relaxation in VASP, with the learned potential PET-MAD choosing the steps, 11 runs (105 to 110 atoms): 718 to 2,988 s each on 32 vCPUs (AMD EPYC, Intel Xeon).", "r²SCAN+rVV10 single point in VASP, after a rough start in RPBE, 19 runs (105 to 110 atoms): 725 to 6,942 s each on 32 vCPUs (AMD EPYC, Intel Xeon).", "r²SCAN+rVV10 relaxation of a molecule in VASP, with the learned potential PET-MAD choosing the steps, 2 runs (2 to 5 atoms): 98 to 139 s each on 8 vCPUs (AMD EPYC).", "r²SCAN+rVV10 single point of a molecule in VASP, after a rough start in RPBE, 2 runs (2 to 5 atoms): 103 to 830 s each on 8 vCPUs (AMD EPYC).", "r²SCAN+rVV10 search for saddles and their ends in VASP, with the learned potential PET-MAD choosing the steps, 3 runs (110 atoms): 11,669 to 89,778 s each on 32 vCPUs (AMD EPYC, Intel Xeon).", "search for the lowest product with the learned potential PET-MAD and D3(BJ) (110 atoms): 944 s on 16 vCPUs (AMD EPYC).", "relaxations with the learned potential PET-MAD and D3(BJ) (108 atoms): 146 s on 16 vCPUs (Intel Xeon).", "rev-vdW-DF2 single point in VASP, after a rough start in RPBE, 8 runs (105 to 110 atoms): 678 to 1,786 s each on 16 vCPUs (AMD EPYC, Intel Xeon).", "RPBE single point in VASP, after a rough start in RPBE, 8 runs (105 to 110 atoms): 589 to 1,287 s each on 16 vCPUs (AMD EPYC, Intel Xeon).", "HSE06-D3(BJ) single point in VASP, after a rough start in RPBE, 8 runs (105 to 110 atoms): 1,147 to 5,848 s each on 32 vCPUs (AMD EPYC, Intel Xeon).", "rev-vdW-DF2 single point of a molecule in VASP, after a rough start in RPBE, 2 runs (2 to 5 atoms): 46 to 1,281 s each on 8 vCPUs (AMD EPYC).", "RPBE single point of a molecule in VASP, after a rough start in RPBE, 2 runs (2 to 5 atoms): 23 to 624 s each on 8 vCPUs (AMD EPYC, Intel Xeon).", "HSE06-D3(BJ) single point of a molecule in VASP, after a rough start in RPBE, 2 runs (2 to 5 atoms): 31 to 510 s each on 8 vCPUs (AMD EPYC).", "r²SCAN+rVV10 force constants by finite differences in VASP, 7 runs (105 to 110 atoms): 7,466 to 20,189 s each on 32 vCPUs (AMD EPYC, Intel Xeon).", "r²SCAN+rVV10 force constants by finite differences in VASP, 2 runs (2 to 5 atoms): 325 to 1,352 s each on 8 vCPUs (AMD EPYC)."]}